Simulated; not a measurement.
{"molecule": "SnBrI3", "what": "The cross section and rate for the ionisation of bromotriiodotin by electrons, with its polarisability, in the gas", "formula": "BrI3Sn", "about": "Each species is calculated as one molecule in vacuum, in its lowest form found. Molecules are chosen to fill series, and some have never been made.", "series": ["The ions of MBrI3, in the gas", "The ions of SnI3X, in the gas", "The ions of SnBrX3, in the gas", "The ions of SnBr₄₋ₙIₙ, in the gas", "The ions of SnBrIₙ, in the gas"], "method": {"structure": "The lowest form found of the neutral, a singlet, from starts that the learned potential OrbMol-v2 proposed. It was relaxed in ωB97X-D3(BJ), in PySCF.", "cross_section": "The binary-encounter-Bethe (BEB) model of Kim and Rudd (Phys. Rev. A 50, 3954), a formula with no fitted constant, on the binding and kinetic energies of Hartree–Fock orbitals from PySCF 2.15.1. Those are in def2-TZVP. The level with the largest share (56%) of the orbital that ωB97X-D3(BJ)'s ion lacks is moved to ωB97M-V's vertical ionisation energy, as is any that lies above that, and the others keep Hartree–Fock's energies, which are often too deep. The rates depend strongly on those levels, so they're rougher than the peak. It's the total over all the ions that a collision gives, but leaves out excitation followed by autoionisation. Orbitals of like energies are listed together. Atoms beyond Ne have that basis uncontracted, and SBKJC core potentials, after Huo and Kim (Chem. Phys. Lett. 319, 576). Ionisation from those cores is left out.", "on_G₀W₀'s_levels": "The same sum, on ωB97X-D3(BJ)'s orbitals in that basis, with their binding energies from PySCF's G₀W₀ (density-fitted, by analytic continuation), and with no level moved. Each estimates a band of the photoelectron spectrum, without spin–orbit coupling, though beyond about 20 eV a real band often breaks up into satellites. Levels that DFT puts deeper than 40 eV only keep DFT's energies, and are marked so. A level's make-up is Löwdin's, in the free atoms' orbitals.", "dipole_and_polarisability": "ωB97M-V without its VV10 term, in PySCF, with all electrons in x2c-TZVPPall and diffuse functions. The polarisability is the electronic part alone, from the dipole in small static fields."}, "checks_against_measurements": ["On 13 measured peak cross sections of main-group molecules (etchants, CO2 and halides of Si, Ga, Ge and Sn), BEB on Hartree–Fock's levels is off by a mean of 1.54 Å² (20.6%), and it misses the limits that were set beforehand (20% in values, 50% in their differences, and 85% of those with the right sign). Its mean signed error is -9.8%, and its largest is 3.71 Å². Its differences between related molecules are 38% off, and 10 of the 11 that are clearly not zero have the right sign. On those 13, BEB on G₀W₀'s levels is off by 22.7%, and misses the limits too. On 7 more (alcohols, oxides of nitrogen and C2H2), which are too few to judge, the two are off by 12.5% and 20.6%, or 16.1% and 19.5% with a rough value for SiMe4.", "The rates, and the cross sections away from the peak, aren't checked.", "On 240 measured photoelectron bands up to 20 eV, of 50 small closed-shell molecules with no metal (matched in order), G₀W₀ is off by a mean of 0.24 eV (1.6%) and at most 1.0 eV, which passes the limit of 3% that was set beforehand. On 58 measured first bands of closed shells, many with heavy atoms, G₀W₀ is off by a mean of 0.15 eV (1.3%) and at most 0.5 eV, which passes the limit of 3% that was set beforehand. Radicals' aren't checked.", "On 16 measured polarisabilities (of hydrides, halides, three metallocenes and OsO4), ωB97M-V is off by a mean of 0.31 Å³ (3.6%), which passes the limit of 6% that was set beforehand, as do its trends. It had no case like this one, so this counts as unchecked."], "vertical_ionisation_energy_eV": {"ωB97M-V": 9.77, "PBE0-D3(BJ)": 9.33, "r²SCAN-D4": 9.12, "B2GP-PLYP-D3(BJ)": 9.68, "CCSD(T)": 9.67}, "Hartree–Fock_orbitals_[binding_eV,kinetic_eV,electrons]": [[10.5, 13.9, 2, "moved to the ionisation energy"], [10.6, 13.8, 4], [10.9, 13.7, 6], [11.7, 15.9, 4], [13.1, 12.8, 4], [13.4, 14.4, 2], [17.3, 11.4, 2], [24.7, 10.2, 4], [25.5, 9.1, 2], [28.4, 12.4, 2]], "BEB_cross_section_Å²": {"10 eV": 0.0488, "12 eV": 1.54, "15 eV": 5.8, "20 eV": 11.8, "30 eV": 18.3, "50 eV": 22.0, "70 eV": 21.7, "100 eV": 19.9, "200 eV": 14.4, "500 eV": 7.87, "1000 eV": 4.63}, "its_peak": {"eV": 56, "Å²": 22.1}, "BEB_rate_coefficient_for_Maxwellian_electrons_m³_per_s": {"kT = 2 eV": {"value": 8.6e-16, "with_the_methods'_highest_and_lowest_ionisation_energies": [8.6e-16, 9.7e-16]}, "kT = 3 eV": {"value": 6.9e-15, "with_the_methods'_highest_and_lowest_ionisation_energies": [6.9e-15, 7.4e-15]}, "kT = 5 eV": {"value": 4.2e-14, "with_the_methods'_highest_and_lowest_ionisation_energies": [4.2e-14, 4.4e-14]}, "kT = 10 eV": {"value": 1.9e-13, "with_the_methods'_highest_and_lowest_ionisation_energies": [1.9e-13, 2e-13]}}, "on_G₀W₀'s_levels": {"G₀W₀_levels_[binding_eV,kinetic_eV,electrons,make-up]": [[10.1, 14.1, 6, "96% I 5p"], [10.4, 14.1, 6, "86% I 5p"], [11.0, 15.9, 4, "63% Br 4p, 36% I 5p"], [12.4, 12.5, 4, "57% I 5p, 21% Sn 5p"], [12.6, 14.4, 2, "46% Br 4p, 28% I 5p"], [16.2, 11.5, 2, "35% Sn 5s, 29% I 5p"], [21.4, 10.5, 4, "87% I 5s"], [22.1, 9.3, 2, "74% I 5s"], [24.3, 12.4, 2, "82% Br 4s"]], "BEB_cross_section_Å²": {"12 eV": 2.25, "15 eV": 7.11, "20 eV": 13.5, "30 eV": 20.6, "50 eV": 24.3, "70 eV": 23.8, "100 eV": 21.6, "200 eV": 15.5, "500 eV": 8.45, "1000 eV": 4.96}, "its_peak": {"eV": 54, "Å²": 24.3}, "BEB_rate_coefficient_for_Maxwellian_electrons_m³_per_s": {"kT = 2 eV": 1.1e-15, "kT = 3 eV": 8.5e-15, "kT = 5 eV": 4.9e-14, "kT = 10 eV": 2.2e-13}, "agreement": "Its first level, at 10.02 eV, is within 1% of ωB97M-V's vertical ionisation energy without its spin–orbit shift. Its peak is 10% above that on Hartree–Fock's levels, and its rate at kT = 3 eV is 23% above theirs."}, "in_ωB97M-V": {"dipole_moment_D": 0.71, "mean_polarisability_Å³": 25.2}, "atoms_in_ωB97X-D3(BJ)_Å": "Sn 0.000 0.000 0.000; Br -1.683 -1.118 -1.364; I 2.272 -0.069 -1.285; I -0.754 2.468 0.397; I 0.208 -1.257 2.279", "run_times": ["ωB97X-D3(BJ) relaxations of a neutral species, with its vibrations, and its single points in four functionals and with spin–orbit coupling, and its ions at that structure, its Hartree–Fock orbitals and its dipole in small fields, in PySCF (5 atoms): 1,138 s on 8 vCPUs (AMD EPYC).", "ωB97X-D3(BJ) single points of a neutral and its cation, with the neutral's Hartree–Fock orbitals and G0W0 levels, in PySCF (5 atoms): 233 s on 8 vCPUs (AMD EPYC)."]}